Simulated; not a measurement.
{"formula": "Ca6Co3ScO12", "space_group": "C2", "property": "phonon spectrum", "method": {"name": "harmonic phonons by finite displacements in r²SCAN+U", "program": "Our DFT code for the forces and phonopy 4.13 for the interpolation, with our own scripts for the force constants and sums", "known_error": "In our tests of r²SCAN, 11 of 136 crystals with a measured structure had an imaginary mode, and in 7 crystals whose lowest mode was at 20i to 73i cm⁻¹, VASP's lay within 9 cm⁻¹ of it."}, "notes": ["The force constants are from frozen waves at 6 distinct wavevectors, on a superlattice that is at least 12 Å across.", "The LO–TO splitting is from Born charges and ε∞ found by perturbation theory in our DFT code with PBEsol+U, on the crystal as relaxed in PBEsol+U, with a U of 3.32 eV on Co, so the longitudinal modes and the highest frequency are less sure than the rest.", "The optical frequencies at Γ are without the shift of the longitudinal modes.", "The zone's boundary is listed only where a wave doubles the cell.", "The dispersion's lines are in the reciprocal axes of the conventional cell, and run from Γ up to the wave that doubles the primitive cell. A point with * is interpolated, which is least sure for the lowest branches, and can make a real mode imaginary. At ζ = 0 the longitudinal modes have their shift for that direction.", "A negative frequency is an imaginary one.", "Wavevectors q are in the reciprocal axes of the conventional cell.", "The remaining notes are on the crystal's structure and ground state.", "In our tests on oxides, the gap in r²SCAN with a U missed measured ones by 0.5 eV on average, and was about as often too wide as too narrow.", "r²SCAN+U can choose the wrong magnetic order, or give one to a crystal that really has none.", "With a U, an order of the d orbitals can distort a crystal far more than it really does."], "caution": "Some of these results are doubtful; see the notes after them.", "values": {"has_imaginary_modes": true, "most_imaginary_frequency_cm-1": -105, "most_imaginary_at": "q = (1, 0, 0)", "highest_frequency_cm-1": 658, "optical_frequencies_at_gamma_cm-1": [18, 156, 171, 177, 183, 188, 188, 189, 193, 194, 197, 201, 203, 214, 221, 229, 230, 234, 235, 250, 251, 251, 254, 263, 271, 282, 284, 295, 296, 302, 311, 323, 350, 355, 355, 373, 384, 398, 399, 412, 413, 420, 425, 434, 439, 442, 470, 470, 475, 515, 532, 537, 539, 544, 545, 549, 577, 580, 584, 585, 595, 619, 653], "highest_longitudinal_frequency_at_gamma_cm-1": 654, "frequencies_at_zone_boundary_cm-1": {"q = (1, 0, 0)": [-105, 116, 137, 144, 149, 158, 158, 162, 167, 171, 186, 191, 201, 204, 205, 212, 218, 218, 223, 229, 234, 244, 248, 253, 255, 264, 268, 278, 286, 288, 292, 296, 299, 307, 327, 341, 343, 352, 369, 388, 393, 404, 412, 414, 416, 425, 432, 454, 456, 464, 464, 497, 514, 516, 536, 539, 546, 568, 571, 578, 589, 600, 617, 620, 648, 658], "q = (1/2, 1/2, 0)": [-60, 101, 104, 122, 124, 165, 170, 176, 181, 191, 196, 197, 201, 204, 207, 211, 212, 216, 218, 221, 224, 228, 240, 247, 249, 253, 271, 278, 284, 289, 291, 296, 309, 313, 323, 347, 360, 372, 386, 389, 402, 406, 406, 413, 417, 428, 437, 443, 451, 461, 471, 494, 515, 524, 535, 550, 553, 559, 562, 573, 576, 578, 625, 640, 642, 645], "q = (1, 0, 1/2)": [-57, 143, 147, 156, 165, 169, 171, 175, 180, 185, 187, 190, 195, 200, 201, 205, 206, 207, 219, 229, 238, 240, 242, 248, 252, 256, 258, 263, 275, 279, 281, 287, 312, 316, 322, 333, 342, 372, 380, 385, 401, 404, 416, 416, 420, 426, 436, 439, 451, 459, 461, 481, 515, 520, 520, 526, 536, 563, 596, 600, 603, 617, 621, 622, 635, 647], "q = (1/2, 1/2, 1/2)": [34, 115, 133, 140, 153, 158, 159, 162, 165, 179, 186, 198, 203, 204, 207, 210, 215, 219, 220, 222, 237, 239, 250, 252, 256, 260, 266, 278, 285, 288, 294, 296, 298, 307, 327, 338, 349, 358, 366, 385, 393, 402, 409, 414, 417, 427, 433, 453, 456, 464, 464, 495, 512, 520, 531, 540, 549, 567, 572, 578, 589, 596, 614, 620, 650, 658], "q = (0, 0, 1/2)": [82, 98, 103, 122, 132, 165, 167, 178, 181, 189, 196, 199, 205, 205, 205, 211, 211, 214, 221, 221, 225, 228, 230, 243, 247, 257, 263, 283, 284, 289, 290, 298, 310, 313, 324, 347, 358, 374, 389, 391, 401, 403, 406, 414, 415, 432, 436, 444, 452, 458, 473, 496, 514, 525, 538, 545, 553, 561, 562, 569, 573, 581, 627, 640, 640, 643]}, "dispersion_cm-1": {"(ζ, 0, 0)": {"ζ = 0": [0, 0, 0, 39, 156, 171, 179, 183, 188, 188, 190, 194, 196, 201, 201, 204, 214, 221, 230, 231, 235, 237, 250, 251, 254, 259, 263, 271, 282, 284, 295, 300, 302, 315, 323, 352, 355, 373, 384, 398, 399, 405, 413, 413, 420, 425, 434, 439, 450, 470, 470, 515, 517, 536, 537, 543, 544, 549, 567, 577, 580, 584, 595, 619, 633, 653], "ζ = 1/2*": [-68, 82, 89, 144, 149, 162, 169, 170, 173, 184, 187, 192, 196, 200, 208, 210, 214, 219, 222, 227, 231, 237, 241, 248, 249, 253, 268, 279, 281, 285, 287, 298, 302, 315, 331, 351, 361, 368, 385, 394, 402, 404, 407, 413, 421, 427, 435, 442, 450, 454, 471, 507, 515, 523, 541, 543, 550, 557, 564, 567, 580, 597, 617, 633, 643, 644], "ζ = 1": [-105, 116, 137, 144, 149, 158, 158, 162, 167, 171, 186, 191, 201, 204, 205, 212, 218, 218, 223, 229, 234, 244, 248, 253, 255, 264, 268, 278, 286, 288, 292, 296, 299, 307, 327, 341, 343, 352, 369, 388, 393, 404, 412, 414, 416, 425, 432, 454, 456, 464, 464, 497, 514, 516, 536, 539, 546, 568, 571, 578, 589, 600, 617, 620, 648, 658]}, "(0, ζ, 0)": {"ζ = 0": [0, 0, 0, 18, 156, 171, 177, 183, 188, 189, 189, 193, 194, 197, 201, 203, 214, 224, 229, 234, 234, 242, 250, 251, 251, 263, 271, 281, 282, 293, 296, 302, 311, 323, 346, 350, 355, 359, 373, 385, 398, 400, 412, 413, 421, 425, 434, 442, 442, 470, 475, 481, 515, 532, 539, 543, 545, 549, 558, 577, 580, 585, 594, 619, 648, 654], "ζ = 1/2*": [-73, 72, 85, 130, 154, 163, 164, 169, 179, 182, 188, 189, 197, 197, 205, 209, 213, 215, 225, 231, 236, 246, 249, 254, 256, 263, 273, 278, 281, 284, 299, 299, 311, 312, 334, 345, 352, 364, 370, 380, 397, 401, 408, 417, 418, 427, 428, 448, 450, 464, 470, 492, 515, 520, 539, 540, 549, 557, 558, 583, 586, 595, 602, 620, 650, 656], "ζ = 1": [-105, 116, 137, 144, 149, 158, 158, 162, 167, 171, 186, 191, 201, 204, 205, 212, 218, 218, 223, 229, 234, 244, 248, 253, 255, 264, 268, 278, 286, 288, 292, 296, 299, 307, 327, 341, 343, 352, 369, 388, 393, 404, 412, 414, 416, 425, 432, 454, 456, 464, 464, 497, 514, 516, 536, 539, 546, 568, 571, 578, 589, 600, 617, 620, 648, 658]}, "(0, 0, ζ)": {"ζ = 0": [0, 0, 0, 57, 156, 172, 178, 183, 188, 188, 189, 194, 195, 198, 201, 207, 215, 221, 231, 233, 235, 236, 250, 251, 254, 263, 270, 272, 284, 292, 295, 298, 302, 316, 323, 353, 355, 373, 384, 393, 399, 405, 412, 413, 420, 426, 436, 439, 446, 470, 472, 503, 515, 535, 537, 544, 545, 549, 557, 577, 580, 584, 595, 619, 641, 653], "ζ = 1/4*": [50, 61, 75, 99, 142, 167, 174, 181, 184, 188, 190, 190, 198, 200, 205, 209, 219, 221, 222, 229, 230, 237, 242, 246, 256, 259, 269, 277, 280, 285, 291, 296, 304, 314, 338, 343, 364, 368, 386, 392, 397, 403, 410, 414, 419, 430, 435, 441, 448, 464, 473, 499, 514, 529, 537, 542, 553, 554, 558, 572, 574, 587, 610, 627, 642, 650], "ζ = 1/2": [82, 98, 103, 122, 132, 165, 167, 178, 181, 189, 196, 199, 205, 205, 205, 211, 211, 214, 221, 221, 225, 228, 230, 243, 247, 257, 263, 283, 284, 289, 290, 298, 310, 313, 324, 347, 358, 374, 389, 391, 401, 403, 406, 414, 415, 432, 436, 444, 452, 458, 473, 496, 514, 525, 538, 545, 553, 561, 562, 569, 573, 581, 627, 640, 640, 643]}}, "density_of_states": {"bin_width_cm-1": 40, "percent_of_modes": [0, 1, 2, 4, 12, 13, 10, 8, 5, 5, 10, 6, 4, 6, 6, 4, 3], "percent_imaginary": 1.0}, "mean_frequency_cm-1": null, "zero_point_energy_meV_per_atom": null, "vibrational_entropy_J_per_K_mol_atoms": null, "isochoric_heat_capacity_J_per_K_mol_atoms": null}, "structure": {"cell": {"a": 8.721, "b": 9.086, "c": 6.317, "beta": 93.45}, "sites": [["Ca", "2a", 0, 0, 0], ["Ca", "2b", 0, 0.7608, 0.5], ["Ca", "4c", 0.1817, 0.4484, 0.6335], ["Ca", "4c", 0.1831, 0.3184, 0.1308], ["Co", "2a", 0, 0.6377, 0], ["Co", "4c", 0.2482, 0.6312, 0.2496], ["Sc", "2b", 0, 0.1312, 0.5], ["O", "4c", 0.0611, 0.2318, 0.7944], ["O", "4c", 0.0612, 0.5308, 0.2919], ["O", "4c", 0.1239, 0.7959, 0.1597], ["O", "4c", 0.1262, 0.9646, 0.6631], ["O", "4c", 0.2194, 0.5678, 0.9614], ["O", "4c", 0.2271, 0.1971, 0.4596]], "relaxed_in": "r²SCAN+U (U = 2.3 eV on Co)", "starting_structure": "a calculated one from the Materials Project"}, "ground_state": {"method": "r²SCAN+U", "program": "our DFT code", "energy_above_hull_meV_per_atom": 17, "magnetic_order": "antiferromagnetic", "kind_of_order_is_decided_in_this_method": false}, "notes_on_the_results": {"notes": ["There are imaginary modes at 3 of the 6 wavevectors that were calculated. The lowest calculated mode is 105i cm⁻¹ at the zone-boundary point q = (1, 0, 0). It has 52% of its kinetic energy on O, 36% on Co and 12% on Ca. O moves furthest. So the crystal would distort at 0 K, unless zero-point motion prevents it. Heat can make such a structure stable, which harmonic phonons can't show.", "The sums over the modes don't count as values, since they need every mode to be real. With every imaginary mode, which is 1.0% of all, taken as a real one of the same size, the sums over the zone give a mean frequency of 344 cm⁻¹, a zero-point energy of 64.1 meV per atom, and at 298 K an entropy of 18.4 and a heat capacity of 19.5 J/(K·mol of atoms).", "The forces are those of its calculated antiferromagnetic order at 0 K.", "Its d or f orbitals are ordered, and how its modes split depends on which of their states the search found.", "The remaining notes are on the crystal's structure and ground state.", "The crystal's relaxation began in space group R32 with 22 atoms in the primitive cell, and didn't keep that symmetry."]}, "run_times": {"this_property": ["Our DFT code, r²SCAN+U single point, 304 runs (spin-polarised): from 95 s (44 atoms, 64 k-points) to 16 min (88 atoms, 32 k-points) on 16 vCPUs, summing to 24 h.", "Our DFT code, PBEsol+U single point, 3 runs (44 atoms, spin-polarised): from 29 s (24 k-points) to 84 s (72 k-points) on 16 vCPUs (AMD EPYC), summing to 2.5 min.", "Our DFT code, PBEsol+U search for the lowest filling of the orbitals (44 atoms, 6 k-points, spin-polarised, light settings): 6.2 min on 4 vCPUs (AMD EPYC).", "Our DFT code, PBEsol+U relaxation (44 atoms, 24 k-points, spin-polarised, 6 steps): 72 s on 16 vCPUs (AMD EPYC).", "Our DFT code, PBEsol+U single point with band energies, 2 runs (44 atoms, 72 k-points, spin-polarised): 98 s (bands at 20 k-points) and 3.0 min (bands at 56 k-points) on 16 vCPUs (AMD EPYC).", "Our DFT code, PBEsol+U DFPT permittivity and Born charges with their ground state (44 atoms, 54 k-points, 96-point k-mesh for the field's response in a reduced basis, spin-polarised): 12 min on 32 vCPUs (AMD EPYC).", "phonopy, phonon spectrum and thermal properties from given force constants (22 atoms): 8 s on 4 vCPUs (AMD EPYC).", "phonopy, phonon density of states from given force constants (22 atoms): 4 s on 4 vCPUs (AMD EPYC).", "phonopy, phonon dispersion from given force constants (22 atoms): 2 s on 4 vCPUs (AMD EPYC).", "Together these used 398 vCPU-hours."]}}